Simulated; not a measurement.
{"formula": "HfOS", "space_group": "P2_13", "property": "band gap under pressure", "method": {"name": "r²SCAN, from cells of slightly less and more volume with the shape and atoms relaxed, at 0 K", "program": "dft", "known_error": "In our tests of r²SCAN on nine mostly stiff crystals without moments, the gap's dE/d ln V was on average 1.0 eV from the measured one and its dE/dP 7 meV per GPa, though a soft crystal's error per GPa can be many times that."}, "notes": ["The slopes leave out spin–orbit coupling, which can change them.", "The remaining notes are on the crystal's structure and ground state.", "The gap in r²SCAN is typically 20 to 30% too narrow, by our tests.", "With spin–orbit coupling a gap in r²SCAN is usually too narrow, so it needn't be nearer the real one than the gap without."], "caution": "Some of these results are doubtful; see the notes after them.", "values": {"gap_slope_with_pressure_meV_per_GPa": -8.0, "gap_slope_with_log_volume_eV": 1.21, "least_direct_gap_slope_with_log_volume_eV": -0.15, "hydrostatic_bulk_modulus_GPa": 151}, "structure": {"cell": {"a": 5.681}, "sites": [["Hf", "4a", 0.32, 0.32, 0.32], ["O", "4a", 0.9048, 0.9048, 0.9048], ["S", "4a", 0.5812, 0.5812, 0.5812]], "relaxed_in": "r²SCAN", "starting_structure": "a calculated one from the Materials Project"}, "ground_state": {"method": "r²SCAN", "program": "dft", "energy_above_hull_meV_per_atom": 0, "band_gap_eV": 3.29, "band_gap_with_spin_orbit_eV": 3.18, "magnetic_order": "none"}, "notes_on_the_results": {"notes": ["With 2% less and more volume (steps of 0.02 in ln V), and the shape and atoms relaxed, the pressure changes by +3.17 and −2.88 GPa, which is a bulk modulus of 151 GPa.", "The r²SCAN gap changes by −25 meV when squeezed and by +24 meV when stretched, so dE/d ln V is 1.21 eV and dE/dP is −8.0 meV per GPa.", "The least direct gap changes by +3 meV when squeezed and by −3 meV when stretched, so its dE/d ln V is −0.15 eV and its dE/dP is 1.0 meV per GPa.", "A slope of under 1 eV in the volume is within the method's error, so even its sign is unsure.", "The remaining notes are on the crystal's structure and ground state.", "Learned potentials relaxed some other structures of this formula and put them higher, and DFT didn't calculate them, so one may still be lower."]}, "run_times": {"this_property": ["r²SCAN relaxation in a fixed cell, 3 runs (12 atoms, 250 k-points): from 10 s (2 steps) to 23 s (5 steps) on 16 vCPUs, summing to 48 s.", "r²SCAN single point with band energies, 3 runs (12 atoms, 54 k-points, bands at 31 k-points): 12 s each on 4 vCPUs (AMD EPYC), summing to 36 s.", "Together these used 15 vCPU-minutes."]}}